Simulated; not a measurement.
{"formula": "Sn3W(PO4)6", "space_group": "R3", "property": "orbital make-up of the electronic states", "method": {"name": "r²SCAN, with Löwdin's projections of the states", "program": "our DFT code", "known_error": "In our tests on 61 crystals, our DFT code and VASP agreed within 0.05 eV on a centre and 1 point on a share nine times in ten, but another choice of orbitals often changes a share by 10 to 60% of itself, and typically moves a centre by 0.1 eV, or by 0.3 for an early metal's d and 0.7 for a metal's p."}, "notes": ["Our DFT code projects the states on free atoms' orbitals, made orthogonal by Löwdin's method, and our own script averages over energy, so counts and shares are approximate.", "A shell's centre is the mean energy of the middle 80% of its filled states, over all its element's atoms, and its marks are the means around their 10% and 90% points. Its count includes its share of the bonds, so a formally empty shell has one too.", "What a shell has below the lowest energy that is counted, as in the 2s bands of N, O and F, is left out, so its count can be short.", "Energies are from the valence-band top, and states are counted down to −12 eV, or −17 for Sn 5s. A shell may have gaps between its marks, so its centre is a mean and needn't be a level. Weight in a distant band can pull a mark far out, and the centre too.", "The shares of the highest filled and the lowest empty state are means over any states that are degenerate with them. Those within 0.3 eV can differ, since a flatter band nearby can outweigh that state.", "The rest of the states lies in shells that aren't named, such as most elements' outer s, or in no orbital, as between the atoms. Most metals' empty p shells aren't projected on, so their neighbours' counts and shares take in part of that weight.", "These states are calculated without spin–orbit coupling, which would split Sn 5p and W 5d.", "The remaining notes are on the crystal's structure and ground state.", "In a wide-gap oxide of Ti, V, Nb, Ta, Mo or W, the gap in r²SCAN is typically 0 to 15% below the measured edge of absorption, by our tests.", "With spin–orbit coupling a gap in r²SCAN is usually too narrow, so it needn't be nearer the real one than the gap without."], "values": {"filled_shells": {"Sn 5s": {"electrons_per_atom": 0.6, "centre_eV": -8.41, "lower_mark_eV": -9.9, "upper_mark_eV": -4.6}, "Sn 5p": {"electrons_per_atom": 0.9, "centre_eV": -5.67, "lower_mark_eV": -8.2, "upper_mark_eV": -2.3}, "W 5d": {"electrons_per_atom": 3.1, "centre_eV": -5.36, "lower_mark_eV": -9.1, "upper_mark_eV": -2.1}, "P 3p": {"electrons_per_atom": 1.0, "centre_eV": -5.08, "lower_mark_eV": -7.5, "upper_mark_eV": -2.2}, "O 2p": {"electrons_per_atom": 5.0, "centre_eV": -2.81, "lower_mark_eV": -7.0, "upper_mark_eV": -0.5}}, "shares_within_0.3_eV_of_the_valence_band_top_percent": {"O 2p": 98, "the rest": 1}, "shares_within_0.3_eV_of_the_conduction_band_bottom_percent": {"W 5d": 61, "O 2p": 31, "P 3p": 3, "the rest": 5}, "shares_of_the_highest_filled_state_percent": {"O 2p": 99, "the rest": 1}, "shares_of_the_lowest_empty_state_percent": {"W 5d": 60, "O 2p": 29, "P 3p": 3, "Sn 5s": 2, "the rest": 6}}, "structure": {"cell": {"a": 8.501, "c": 22.473}, "sites": [["Sn", "3a", 0, 0, 0], ["Sn", "3a", 0, 0, 0.2136], ["Sn", "3a", 0, 0, 0.5054], ["W", "3a", 0, 0, 0.7152], ["P", "9b", 0.0466, 0.3797, 0.2737], ["P", "9b", 0.0533, 0.6702, 0.7756], ["O", "9b", 0.0072, 0.8092, 0.0507], ["O", "9b", 0.026, 0.2052, 0.9491], ["O", "9b", 0.0723, 0.2211, 0.5568], ["O", "9b", 0.0873, 0.2262, 0.2645], ["O", "9b", 0.1528, 0.4825, 0.3319], ["O", "9b", 0.1555, 0.6709, 0.4309], ["O", "9b", 0.1772, 0.7284, 0.1207], ["O", "9b", 0.1879, 0.7442, 0.8269]], "relaxed_in": "r²SCAN", "starting_structure": "a calculated one from the Alexandria database"}, "ground_state": {"method": "r²SCAN", "program": "our DFT code", "energy_above_hull_meV_per_atom": 5, "magnetic_order": "none"}, "run_times": {"this_property": ["Our DFT code, r²SCAN single point with density of states (34 atoms, 4×4×4 k-mesh, 8×8×8 k-mesh for the density of states): 1.9 min on 16 vCPUs (AMD EPYC)."]}}